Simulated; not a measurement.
{"formula": "Tl2Cu(CO3)2", "space_group": "P2_1/c", "property": "refractive index and optical absorption", "method": {"name": "r²SCAN by independent particles, moved to HSE06's gap, without excitons, local fields, phonons or spin–orbit coupling", "program": "dft", "known_error": "We have no test on magnets, and in our tests on 54 other crystals with direct gaps over 1.2 eV, it missed the refractive index measured below the gap by 3% on average."}, "notes": ["The onsets share the error of HSE06's gap. In our tests on nine magnetic oxides of copper, HSE06's gap was always wider than the measured one, by 1.4 eV on average.", "The remaining notes are on the crystal's structure and ground state.", "r²SCAN can choose the wrong magnetic order, or give one to a crystal that really has none."], "caution": "Some of these results are doubtful; see the notes after them.", "values": {"refractive_index_at_long_wavelengths": 1.92, "electronic_permittivity": 3.69, "refractive_index_at_589_nm": 1.98, "refractive_index_at_589_nm_by_polarisation": {"at 37° from c": 1.95, "along b": 1.98, "at 16° from a": 2.01}, "birefringence_at_long_wavelengths": 0.049, "birefringence_at_589_nm": 0.058, "abbe_number": 19, "onset_of_direct_absorption_at_1_per_μm_eV": 3.27, "onset_above_band_gap_eV": 0.01, "onset_of_direct_absorption_at_10_per_μm_eV": 3.43, "direct_absorption_at_589_nm_per_μm": 0, "efficiency_of_an_ideal_solar_cell_0.5_μm_thick_by_direct_absorption_percent": 2.3}, "structure": {"cell": {"a": 7.56, "b": 9.843, "c": 9.135, "beta": 111.18}, "sites": [["Tl", "4e", 0.119, 0.2048, 0.0161], ["Tl", "4e", 0.2649, 0.6094, 0.3528], ["Cu", "4e", 0.4614, 0.1073, 0.4223], ["C", "4e", 0.1394, 0.5492, 0.908], ["C", "4e", 0.4784, 0.1177, 0.7492], ["O", "4e", 0.0323, 0.0865, 0.6499], ["O", "4e", 0.1902, 0.0659, 0.3644], ["O", "4e", 0.2625, 0.6269, 0.0091], ["O", "4e", 0.438, 0.1723, 0.8587], ["O", "4e", 0.4599, 0.1863, 0.6234], ["O", "4e", 0.4631, 0.0072, 0.2359]], "relaxed_in": "r²SCAN", "starting_structure": "a measured one from the Crystallography Open Database"}, "ground_state": {"method": "r²SCAN", "program": "dft", "energy_above_hull_meV_per_atom": 0, "magnetic_order": "antiferromagnetic"}, "notes_on_the_results": {"notes": ["Every transition is moved up by 1.87 eV, which makes the least direct gap 3.26 eV, as in HSE06. That is also its band gap.", "The transition across r²SCAN's least direct gap, at Γ, is weak: its Kane energy 2|p|²/m is 0.02 eV, as a mean over polarisations. No transition at that point up to 3.0 eV higher has a mean Kane energy of 1 eV.", "Some polarisation reaches 1 per μm at 3.26 eV, and at 3.49 eV all of them do, a spread of 0.22 eV. The first polarisation lies along b and the last nearly perpendicular to the bc plane, 90° apart.", "Up to 10 eV, the mean ε₂, smoothed by 0.1 eV, has peaks of 0.94 at 3.5 eV, 1.5 at 4.3 eV, 3.6 at 7.0 eV and 4.6 at 9.0 eV.", "The shift exceeds the gap that it corrects, so the strength of the absorption near the edge is uncertain. Where that absorption is strong, the index is uncertain too, even at long wavelengths. In a magnet one shift for all transitions is crude, and those within an ion's own shell, which colour many such crystals, are missing. If p, d or f levels of Tl form a band edge, spin–orbit coupling mixes them, which can brighten a weak or forbidden transition, though not one that parity forbids, and can shrink the spread between polarisations.", "The remaining notes are on the crystal's structure and ground state.", "Without a U, the gap in r²SCAN of a compound with moments on an open d shell can be several times too narrow."]}, "run_times": {"this_property": ["HSE06 single point with band energies (44 atoms, 20 k-points, bands at 7 k-points, spin-polarised): 1.9 min on 32 vCPUs (AMD EPYC).", "r²SCAN single point with independent-particle optics (44 atoms, 72 k-points, 36-point k-mesh for the optics, 312 bands, k·p interpolation between the k-points, spin-polarised): 3.6 min on 16 vCPUs (AMD EPYC).", "r²SCAN single point with independent-particle optics (44 atoms, 72 k-points, 1 k-point for the optics, 57 empty bands, spin-polarised): 3.0 min on 16 vCPUs (AMD EPYC).", "Together these used 2.8 vCPU-hours."]}}